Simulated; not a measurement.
{"formula": "AsOF", "space_group": "P2_1", "property": "large polarons", "method": {"name": "r²SCAN+rVV10, by Fröhlich's model and Feynman's solution of it, from the band masses, the Born charges and the vibrations at Γ, with the response to a field in r²SCAN", "program": "dft", "known_error": "In our tests on six simple semiconductors and halides, the electrons' coupling lay within 20% of the value that follows from measurements in five (listed by Devreese, arXiv:cond-mat/0004497) and was half of it in CuCl (whose measured phonon we took from memory), and holes, edges of d or f bands and compounds of Pb, Bi or Po weren't tested."}, "notes": ["Spin–orbit coupling is left out. Where an edge is made of the levels of As, other than s levels, it can change that carrier's mass severalfold, and the other values change with the mass.", "Masses are in electron masses, at the polar phonons' energy from each band edge, and α is the Fröhlich coupling. The model leaves out short-range forces, which can trap a carrier whatever its α.", "Here k is in the reciprocal vectors of the cell that is given.", "The remaining notes are on the crystal's structure and ground state.", "The gap in r²SCAN+rVV10 is typically 20 to 30% too narrow, by our tests."], "caution": "Some of these results are doubtful; see the notes after them.", "structure": {"cell": {"a": 4.091, "b": 4.363, "c": 5.549, "beta": 104.79}, "sites": [["As", "2a", 0.165, 0, 0.2008], ["O", "2a", 0.1936, 0.6926, 0.9973], ["F", "2a", 0.1056, 0.2955, 0.6533]], "relaxed_in": "r²SCAN+rVV10", "starting_structure": "a calculated one from the Alexandria database"}, "values": {"electron_frohlich_coupling": 3.05, "electron_polaron_binding_meV": 191, "electron_polaron_mass_m_e": 3.2, "hole_frohlich_coupling": 3.39, "hole_polaron_binding_meV": 214, "hole_polaron_mass_m_e": 4.5, "mean_longitudinal_polar_phonon_meV": 61}, "ground_state": {"method": "r²SCAN+rVV10", "program": "dft", "energy_above_hull_meV_per_atom": 10, "magnetic_order": "none"}, "notes_on_the_results": {"notes": ["ε∞ is 2.88 and ε₀ is 5.15, and 1/ε∞ − 1/ε₀, as a mean over directions, is 0.149. The longitudinal polar modes that screen most lie between 24 and 102 meV. One mean stands for them only roughly.", "Electrons, at Γ: the conductivity mass is 1.4, and α uses ⟨√m⟩² = 1.7. Summed over the polar modes, α is 3.05, and with a mean phonon of 60 meV the length √(ħ/2mω) is 6.2 Å. The polaron is bound by 191 meV, and its mass is 3.2. With the band's anisotropy, the coupling is taken to add to the polaron's mass as α = 3.59 would in a round band. By direction and band, the masses run from about 0.92 to 5.3 or more, so one mass stands for them only roughly.", "Holes, at a point near k = (0.4, 0, −0.25): the conductivity mass is 2.0, and α uses ⟨√m⟩² = 2.1. Summed over the polar modes, α is 3.39, and with a mean phonon of 60 meV the length √(ħ/2mω) is 5.5 Å. The polaron is bound by 214 meV, and its mass is 4.5. By direction and band, the masses run from about 1.2 to 4.0 or more, so one mass stands for them only roughly. So heavy a carrier, with so short a length, may really be a small polaron, which this model doesn't describe.", "The remaining notes are on the crystal's structure and ground state.", "The crystal's relaxation began in space group P1 with 6 atoms in the primitive cell, and ended within 0.03 Å of the higher symmetry of space group P2_1.", "The crystal lies 10 meV per atom above another structure of this formula, one from Alexandria in space group Cc."]}, "run_times": {"this_property": ["r²SCAN+rVV10 finite-difference Γ-point phonons with their ground state (6 atoms, 96 k-points): 3.4 min on 16 vCPUs (AMD EPYC).", "r²SCAN DFPT permittivity and Born charges with their ground state (6 atoms, 96 k-points, 192-point k-mesh for the field's response in a reduced basis, 384-point k-mesh for the sum of the electric susceptibility): 74 s on 16 vCPUs (Intel Xeon).", "r²SCAN+rVV10 single point with band energies (6 atoms, 96 k-points, bands at 189 k-points): 17 s on 4 vCPUs (Intel Xeon).", "r²SCAN+rVV10 single point with band energies (6 atoms, 96 k-points, bands at 392 k-points): 10 s on 16 vCPUs (Intel Xeon).", "Together these used 78 vCPU-minutes."]}}